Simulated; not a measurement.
{"formula": "LaYRhPd", "space_group": "Amm2", "property": "orbital make-up of the electronic states", "method": {"name": "r²SCAN, with Löwdin's projections of the states", "program": "our DFT code", "known_error": "In our tests on 61 crystals, our DFT code and VASP agreed within 0.05 eV on a centre and 1 point on a share nine times in ten, but another choice of orbitals often changes a share by 10 to 60% of itself, and typically moves a centre by 0.1 eV, or by 0.3 for an early metal's d and 0.7 for a metal's p."}, "notes": ["Our DFT code projects the states on free atoms' orbitals, made orthogonal by Löwdin's method, and our own script averages over energy, so counts and shares are approximate.", "A shell's centre is the mean energy of the middle 80% of its filled states, over all its element's atoms, and its marks are the means around their 10% and 90% points. Its count includes its share of the bonds, so a formally empty shell has one too.", "Energies are from the Fermi level, and states are counted down to −12 eV, or −17 for La 5d and Y 4d. A shell may have gaps between its marks, so its centre is a mean and needn't be a level. Weight in a distant band can pull a mark far out, and the centre too.", "Densities of states are of both spins, and are converged to about 5%, except beside narrow peaks and in dips. Those at the Fermi level are averaged over about 0.1 eV, so beside a steep edge they take in its tail.", "The rest of the states lies in shells that aren't named, such as most elements' outer s, or in no orbital, as between the atoms. Most metals' empty p shells aren't projected on, so their neighbours' counts and shares take in part of that weight.", "The d shells of La and Y are wide enough to take in part of the neighbours' states, so their weight in the filled states and at the Fermi level can be too high.", "The f shell of La is empty in the free atom, so its count is mixed in from other states, and its weight in the filled states and at the Fermi level depends much on the projection."], "values": {"filled_shells": {"La 5d": {"electrons_per_atom": 2.2, "centre_eV": -2.36, "lower_mark_eV": -4.0, "upper_mark_eV": -0.5}, "La 4f": {"electrons_per_atom": 0.2, "centre_eV": -2.09, "lower_mark_eV": -3.7, "upper_mark_eV": -0.4}, "Y 4d": {"electrons_per_atom": 1.8, "centre_eV": -2.24, "lower_mark_eV": -4.0, "upper_mark_eV": -0.4}, "Rh 4d": {"electrons_per_atom": 8.4, "centre_eV": -2.25, "lower_mark_eV": -3.5, "upper_mark_eV": -1.4}, "Pd 4d": {"electrons_per_atom": 9.2, "centre_eV": -3.49, "lower_mark_eV": -4.0, "upper_mark_eV": -2.2}}, "states_at_the_fermi_level_per_eV_per_atom": 0.6, "mean_states_per_eV_per_atom_in_ranges_from_the_fermi_level": {"−1.5 to 0 eV": 0.53, "−0.3 to 0 eV": 0.53, "0 to 0.3 eV": 0.65, "0 to 1.5 eV": 0.78}, "shares_at_the_fermi_level_percent": {"Y 4d": 31, "La 5d": 30, "Rh 4d": 10, "Pd 4d": 4, "La 4f": 3, "the rest": 24}, "states_at_the_fermi_level_per_eV_per_atom_of_its_element": {"La 5d": 0.71, "La 4f": 0.069, "Y 4d": 0.74, "Rh 4d": 0.24, "Pd 4d": 0.085}}, "structure": {"cell": {"a": 4.53, "b": 3.839, "c": 10.593}, "sites": [["La", "2a", 0, 0, 0], ["Y", "2b", 0.5, 0, 0.2806], ["Rh", "2a", 0, 0, 0.7441], ["Pd", "2b", 0.5, 0, 0.5663]], "relaxed_in": "r²SCAN", "starting_structure": "a calculated one from the Alexandria database"}, "ground_state": {"method": "r²SCAN", "program": "our DFT code", "energy_above_hull_meV_per_atom": 31, "magnetic_order": "none"}, "notes_on_the_results": {"notes": ["Within 1.5 eV of the Fermi level the density of states, per eV and atom and averaged over about 0.1 eV, is highest (1.29) at the upper end of that range. Within 1.5 eV of the Fermi level it is lowest (0.14) at −0.65 eV."]}, "run_times": {"this_property": ["Our DFT code, r²SCAN single point with density of states (4 atoms, 800 k-points, 4,860-point k-mesh for the density of states): 28 s on 16 vCPUs (AMD EPYC)."]}}